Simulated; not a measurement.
{"formula": "Sr3AuAl3Si2", "space_group": "P-62m", "property": "relaxed structure and formation energy", "method": {"name": "r²SCAN", "program": "dft", "known_error": "On alloys and other crystals with few anions or none in our tests, it missed measured formation enthalpies by 0.05 eV per atom and volumes by 1.5% on average. Its competing phases and elements may have used any of our builds. Put on one zero, their energies agreed within 0.13 meV per atom in nine of ten, but about one magnetic run in fifty ended in another state."}, "notes": ["A learned potential took the relaxation's first steps, and DFT finished it. No distortion of lower symmetry was looked for, except any that an order of spins or orbitals brings, so the crystal may be unstable against one.", "The values with spin–orbit coupling rest on a further run, with no atom moved. All the others leave it out.", "The hull is built from a list of measured and predicted phases of these elements, in the same method. Most of those were relaxed by a learned potential and then loosely by DFT, which in a few left the potential's cell as it was.", "In our tests the cohesive energies of 22 transition metals missed by 0.4 eV per atom on average, and a compound carries its elements' errors in proportion.", "The states at the Fermi level are averaged over about 0.1 eV.", "The formation energy is relative to fcc Sr (ferromagnetic in r²SCAN, unlike the real metal; the moments lower that metal by about 8 meV per Sr atom), fcc Au, fcc Al and diamond Si.", "Our list of phases has no other structure of this formula, so none was compared."], "values": {"formation_energy_eV_per_atom": -0.461, "energy_above_hull_meV_per_atom": 89, "cohesive_energy_eV_per_atom": 3.67, "band_gap_eV": 0.0, "states_at_fermi_level_per_eV_per_atom": 0.15, "unenhanced_sommerfeld_coefficient_mJ_per_K2_per_mol_of_atoms": 0.35, "density_g_per_cm3": 4.8, "volume_Å3_per_atom": 22.95, "magnetic_order": "none", "formation_energy_with_spin_orbit_eV_per_atom": -0.47, "band_gap_with_spin_orbit_eV": 0.0, "states_at_fermi_level_with_spin_orbit_per_eV_per_atom": 0.14, "dimensions_of_bonding": 3, "is_polar": false, "nearest_neighbours_Å": {"Al–Si": 2.83, "Au–Al": 2.85, "Sr–Au": 3.08}, "neighbours": {"Sr": "1 Au at 3.08 Å, 4 Si at 3.14 Å, 6 Al (2 at 3.34 and 4 at 3.52 Å) and 4 Sr at 3.72 Å", "Au": "6 Al at 2.85 Å and 3 Sr at 3.08 Å", "Al": "2 Si at 2.83 Å, 2 Au at 2.85 Å, 2 Al at 2.94 Å and 6 Sr (2 at 3.34 and 4 at 3.52 Å)", "Si": "3 Al at 2.83 Å and 6 Sr at 3.14 Å"}, "lowest_mixture_of_other_formulas": [{"formula": "Sr3Al2Si2", "space_group": "Immm", "share_of_atoms": 0.444, "formation_energy_eV_per_atom": -0.483, "structure_is_from": "the Materials Project"}, {"formula": "SrAuAl3", "space_group": "I4mm", "share_of_atoms": 0.318, "formation_energy_eV_per_atom": -0.539, "structure_is_by_analogy": true}, {"formula": "Sr2AuSi3", "space_group": "Fmmm", "share_of_atoms": 0.191, "formation_energy_eV_per_atom": -0.692, "structure_is_from": "OQMD"}, {"formula": "SrAuAl", "space_group": "P2_13", "share_of_atoms": 0.048, "formation_energy_eV_per_atom": -0.682, "structure_is_from": "Alexandria"}], "energy_above_that_mixture_meV_per_atom": 89}, "structure": {"cell": {"a": 7.218, "c": 4.578}, "sites": [["Sr", "3f", 0.4268, 0, 0], ["Au", "1a", 0, 0, 0], ["Al", "3g", 0.7645, 0, 0.5], ["Si", "2d", "1/3", "2/3", 0.5]], "relaxed_in": "r²SCAN", "before_relaxation": {"source": "a calculated one from the Alexandria database", "space_group": "P-62m", "cell": {"a": 7.237, "c": 4.593}, "sites": [["Sr", "3f", 0.4274, 0, 0], ["Au", "1a", 0, 0, 0], ["Al", "3g", 0.7624, 0, 0.5], ["Si", "2d", "1/3", "2/3", 0.5]]}}, "notes_on_the_results": {"notes": ["No moments survive from a start with parallel spins.", "It has no gap, as the valence and conduction bands overlap, by at least 0.58 eV.", "With spin–orbit coupling it has no gap, as the valence and conduction bands overlap by at least 0.63 eV. Without it there is none, as they overlap by at least 0.58 eV. The two overlaps come from different k-points, so a change in them needn't all be the coupling's."]}, "run_times": {"relaxation_and_ground_state": ["The learned potential PET-MAD, first guess at the structure, which DFT may not use (9 atoms): 12 s on 4 vCPUs (AMD EPYC).", "r²SCAN single point, 4 runs (9 atoms): from 9 s (200 k-points, light settings) to 17 s (200 k-points, spin-polarised, light settings) on 4 vCPUs (AMD EPYC), summing to 51 s.", "r²SCAN relaxation (9 atoms, 200 k-points, 4 steps): 15 s on 4 vCPUs (AMD EPYC).", "r²SCAN single point with band energies, 2 runs (9 atoms, 324 k-points): 11 s (bands at 298 k-points) and 35 s (bands at 108 k-points) on 16 vCPUs (AMD EPYC).", "r²SCAN single point with band energies (9 atoms, 324 k-points, bands at 21 k-points): 17 s on 4 vCPUs (AMD EPYC).", "r²SCAN single point with density of states (9 atoms, 112 k-points, 896-point k-mesh for the density of states): 15 s on 4 vCPUs (AMD EPYC).", "r²SCAN+SOC single point with density of states (9 atoms, 112 k-points, 896-point k-mesh for the density of states): 11 s on 16 vCPUs (AMD EPYC).", "r²SCAN+SOC single point with band energies (9 atoms, 112 k-points, bands at 10 k-points): 10 s on 16 vCPUs (AMD EPYC).", "Together these used 25 vCPU-minutes."]}}